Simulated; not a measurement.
{"formula": "SrRh2Sb", "space_group": "R-3m", "property": "optical response and colour of a metal", "method": {"name": "r²SCAN", "program": "dft", "known_error": "In our tests on 21 metals, its reflectance near 633 nm missed the measured one by 4 percentage points in the median, but by 19 to 28 in copper, TiN and AuAl₂, and in an earlier test by 38 in VN."}, "notes": ["The spectrum is that of independent particles, without local fields or spin–orbit coupling. The free electrons' damping isn't calculated, but taken as 0.1 eV. The transitions between bands are smeared by 0.1 eV, and their lifetimes, which would smooth peaks and dips, are left out.", "A reflectance is a flat surface's at normal incidence, and the colour is that of its mirror reflection in daylight. They and ε are means over polarisations. The film is free-standing and has that mean ε, and the sunlight is AM1.5G. The sphere is far smaller than the wavelength, and a value for a range is a mean over photon energy. The dip is the lowest clear local minimum from 390 to 750 nm, and its place is only rough.", "The lowest plasmon is taken as the first energy at which ε₁ rises through zero with an ε₂ under 2, or under 5 if that zero is sharp. The strongest peak of energy loss can lie far higher."], "values": {"unscreened_plasma_energy_of_free_electrons_eV": 3.37, "least_unscreened_plasma_energy_over_polarisations_eV": 0.91, "polarisation_of_plasmon_and_onset": "across c", "lowest_plasmon_eV": 7.84, "interband_onset_eV": null, "reflectance_percent": {"450 nm": 43, "550 nm": 35, "633 nm": 50, "650 nm": 51}, "permittivity_at_633_nm": {"ε1": 1.2, "ε2": 12}, "dip_in_reflectance": {"wavelength_nm": 540, "reflectance_percent": 35}, "interband_ε2": {"0.5 eV": 20, "0.75 eV": 33, "1 eV": 29, "1.25 eV": 15, "1.5 eV": 11, "2 eV": 11, "3 eV": 15, "5 eV": 4.6}, "colour_CIELAB": {"L*": 69, "a*": 11, "b*": -5, "C*": 12}, "sunlight_absorbed_by_an_opaque_piece_percent": 49, "daylight_through_a_10_nm_film_percent": 40, "width_of_hyperbolic_range_eV": 0.18, "absorption_of_a_small_sphere_in_water_um2_per_um3": {"400 to 700 nm": 17, "700 to 1350 nm": 5.8}, "mean_interband_ε2_from_800_to_2500_nm": 22}, "structure": {"cell": {"a": 4.497, "c": 15.854}, "sites": [["Sr", "3a", 0, 0, 0], ["Rh", "6c", 0, 0, 0.1954], ["Sb", "3b", 0, 0, 0.5]], "relaxed_in": "r²SCAN", "starting_structure": "a calculated one from the Alexandria database"}, "ground_state": {"method": "r²SCAN", "program": "dft", "energy_above_hull_meV_per_atom": 53, "magnetic_order": "none"}, "notes_on_the_results": {"notes": ["The free electrons' plasma energy is 3.37 eV (4.1 across c and 0.9 along c). The plasmon is given for light polarised across c, where the crystal conducts best. That polarisation's ε₁ first rises through zero at 2.17 eV, but with an ε₂ of 7.5 that is too damped to count as a plasmon. The lowest zero that is sharp, or has little loss, is the plasmon at 7.84 eV. By axis, the lowest plasmons are: 7.84 eV (a zero at 2.17 eV is too damped) across c and none under 8 eV (a zero at 0.18 eV is too damped) along c.", "Up to 8 eV, the mean ε₂ of the transitions between bands has local peaks of 36 at 0.8 eV and 15 at 3.0 eV. For light polarised across c, the ε₂ of the transitions between bands is already over 1 at 0.3 eV, the lowest energy that is looked at, so no onset is given. A clear window, in which it stays under 1 just above the plasmon, is looked for only where the plasmon lies under 5 eV.", "At 633 nm, by axis, ε is −3.8 + 9.4i across c and 11 + 17i along c. Depending on the polarisation, it reflects 51% across c and 46% along c, a contrast of 5 points.", "Between 0.5 and 5 eV, a small sphere of it in water absorbs with its most prominent peak at 2.12 eV, where its cross-section for each volume is 21 μm² per μm³ and ε is −0.91 + 7.8i for the polarisation that absorbs most. By 5 eV that cross-section has risen further, to 63. The sphere's plasmon needs ε₁ near −3.5 and a small ε₂.", "From 0.36 eV to 0.54 eV the crystal is hyperbolic: ε₁ is negative for one polarisation and positive for another, and in both larger in size than ε₂. The loss matters least at 0.48 eV, where ε is −67 + 45i across c and 12 + 3.2i along c. Its lower end is set by the negative ε₁, and just beyond it ε is −125 + 131i across c. Its upper end is set by the negative ε₁, and just beyond it ε is −34 + 36i across c."]}, "run_times": {"this_property": ["r²SCAN single point with independent-particle optics (4 atoms, 675 k-points, 72 bands, k·p interpolation between the k-points): 63 s on 4 vCPUs (Intel Xeon)."]}}